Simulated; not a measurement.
{"formula": "ZnInAlTeSe3", "space_group": "P1", "property": "Seebeck coefficient against doping and temperature", "of": {"carriers": "holes"}, "method": {"name": "Boltzmann equation at a constant relaxation time, on r²SCAN's bands with spin–orbit coupling and without rVV10", "program": "The DFT code and BoltzTraP2 26.3.1", "known_error": "In our only tests with gaps over 1 eV in r²SCAN, on three oxides and TiCoSb, whose gaps reach 2.2 eV, it fell short of all 14 measured coefficients, typically by a third."}, "notes": ["BoltzTraP2 interpolated the bands from 600 k-points that symmetry leaves distinct, and misses further points near the edges by about 1 meV.", "Each mass is that of one parabolic band with as many holes and the same conductivity or Seebeck coefficient.", "The values without an axis are for grains of all orientations side by side. In so low a symmetry the axes are the conductivity's principal ones, which are found anew at each doping and temperature.", "While one sign of carrier conducts, the coefficient depends on how the relaxation time changes with energy, and not on its length. The second set of values has scattering in proportion to the density of states, which in doped crystals missed measurements by more, nearly always falling short, and sometimes had the wrong sign.", "Doping only moves the Fermi level in the static crystal's bands, which is crude at 10²¹ per cm³. Phonon drag and polarons are left out, and whether the crystal can be so doped or so heated isn't calculated.", "The remaining notes are on the crystal's structure and ground state.", "The gap in r²SCAN+rVV10 is typically 20 to 30% too narrow, by our tests."], "caution": "Some of these results are doubtful; see the notes after them.", "values": {"net_doping_per_cm3": [1e+18, 1e+19, 1e+20, 1e+21], "seebeck_coefficient_microvolt_per_K": {"300 K": [449, 260, 120, 55], "600 K": [589, 394, 218, 96], "900 K": [670, 473, 284, 126]}, "seebeck_coefficient_with_scattering_by_density_of_states_microvolt_per_K": {"300 K": [362, 175, 41, 10], "600 K": [478, 283, 111, 30], "900 K": [555, 358, 173, 51]}, "seebeck_coefficient_by_axis_microvolt_per_K": {"best conducting": {"300 K": [448, 258, 117, 55], "600 K": [585, 390, 215, 93], "900 K": [665, 468, 279, 120]}, "second": {"300 K": [464, 275, 136, 52], "600 K": [609, 413, 233, 95], "900 K": [682, 485, 294, 130]}, "third": {"300 K": [428, 240, 107, 68], "600 K": [580, 386, 219, 131], "900 K": [692, 496, 312, 176]}}, "conductivity_over_relaxation_time_1e18_per_ohm_m_s": {"300 K": [0.062, 0.6, 5.0, 33], "600 K": [0.047, 0.47, 4.3, 31], "900 K": [0.038, 0.38, 3.6, 29]}, "conductivity_over_relaxation_time_by_axis_1e18_per_ohm_m_s": {"best conducting": {"300 K": [0.15, 1.4, 12, 76], "600 K": [0.11, 1.1, 9.8, 71], "900 K": [0.086, 0.86, 8.2, 63]}, "second": {"300 K": [0.027, 0.26, 2.4, 19], "600 K": [0.024, 0.24, 2.3, 18], "900 K": [0.021, 0.21, 2.0, 16]}, "third": {"300 K": [0.013, 0.12, 0.86, 5.4], "600 K": [0.0085, 0.084, 0.73, 5.8], "900 K": [0.0071, 0.07, 0.67, 6.1]}}, "undoped_seebeck_coefficient_microvolt_per_K": {"900 K": -413}, "undoped_seebeck_coefficient_with_scattering_by_density_of_states_microvolt_per_K": {"900 K": -894}, "undoped_seebeck_coefficient_by_axis_microvolt_per_K": {"best conducting": {"900 K": -84}, "second": {"900 K": -863}, "third": {"900 K": -625}}, "undoped_conductivity_over_relaxation_time_1e18_per_ohm_m_s": {"900 K": 0.00013}, "undoped_conductivity_over_relaxation_time_by_axis_1e18_per_ohm_m_s": {"best conducting": {"900 K": 0.00019}, "second": {"900 K": 9.7e-05}, "third": {"900 K": 9.4e-05}}, "undoped_carriers_of_each_sign_per_cm3": {"900 K": 950000000000000.0}, "fermi_level_below_the_valence_band_top_eV": {"300 K": [-0.07, 0.0, 0.09, 0.27], "600 K": [-0.21, -0.09, 0.05, 0.25], "900 K": [-0.39, -0.21, -0.02, 0.22]}, "conductivity_mass_in_electron_masses": {"300 K": [0.45, 0.47, 0.56, 0.85], "600 K": [0.6, 0.6, 0.66, 0.9], "900 K": [0.74, 0.74, 0.78, 0.99]}, "seebeck_mass_in_electron_masses": {"300 K": [0.71, 0.73, 0.97, 1.9], "600 K": [1.0, 1.1, 1.2, 1.7], "900 K": [1.3, 1.3, 1.4, 1.6]}, "highest_power_factor_over_relaxation_time_1e10_W_per_m_K2_s": {"300 K": 10, "600 K": 30, "900 K": 47}, "doping_at_that_power_factor_per_cm3": {"300 K": 1e+21, "600 K": 7e+20, "900 K": 7e+20}, "seebeck_coefficient_at_that_power_factor_microvolt_per_K": {"300 K": 55, "600 K": 112, "900 K": 148}, "with_a_coefficient_of_at_least_100_microvolt_per_K": {"highest_power_factor_over_relaxation_time_1e10_W_per_m_K2_s": {"300 K": 7.8}, "doping_at_that_power_factor_per_cm3": {"300 K": 2e+20}, "seebeck_coefficient_at_that_power_factor_microvolt_per_K": {"300 K": 101}}, "gap_of_these_bands_eV": 1.68}, "structure": {"cell": {"a": 5.679, "b": 5.689, "c": 7, "alpha": 112.79, "beta": 113.14, "gamma": 90.7}, "sites": [["Zn", "1a", 0, 0, 0], ["In", "1a", 0.2275, 0.7398, 0.4872], ["Al", "1a", 0.4854, 0.516, 0.0021], ["Te", "1a", 0.6385, 0.1592, 0.73], ["Se", "1a", 0.1011, 0.6071, 0.7556], ["Se", "1a", 0.3877, 0.3604, 0.2429], ["Se", "1a", 0.8361, 0.891, 0.2421]], "relaxed_in": "r²SCAN+rVV10", "starting_structure": "a calculated one from the Open Quantum Materials Database"}, "ground_state": {"method": "r²SCAN+rVV10", "program": "dft", "energy_above_hull_meV_per_atom": 33, "magnetic_order": "none"}, "notes_on_the_results": {"notes": ["The bands have a gap of 1.68 eV, against a gap of 1.77 eV without spin–orbit coupling.", "Within 0.3 eV of their top, the valence bands have maxima at Γ (one valley) and at Γ (one valley, 0.28 eV lower).", "The undoped values hang on the gap, and the coefficient above all on the assumption that electrons and holes have the same relaxation time. At 900 K they hold only for a perfect crystal, since a real one's defects can outnumber so few carriers. At 900 K the coefficient can be tens of μV/K off, since the sums count no state over 18 kT from the Fermi level. At 300 and 600 K the gap is too wide for the sums to give them.", "The highest power factor is sought among the dopings of 10¹⁷ to 10²¹ per cm³ that give the coefficient the carriers' own sign, and leave the Fermi level within 0.5 eV of the gap. At 300 K it is still rising at one of those limits. At 300 K its coefficient is under 100 μV/K in size, so the carriers' own conduction of heat would leave a poor thermoelectric."]}, "run_times": {"this_property": ["r²SCAN single point, 2 runs (7 atoms): 15 s (4×4×4 k-mesh) and 41 s (240 k-points) on 4 vCPUs (AMD EPYC).", "r²SCAN single point with band energies (7 atoms, 4×4×4 k-mesh, bands at 202 k-points): 16 s on 16 vCPUs (AMD EPYC).", "r²SCAN single point with band energies (7 atoms, 4×4×4 k-mesh, bands at 7 k-points): 14 s on 4 vCPUs (AMD EPYC).", "r²SCAN+SOC single point with band energies, 3 runs (7 atoms, 4×4×4 k-mesh): from 26 s (bands at 122 k-points) to 62 s (bands at 253 k-points) on 16 vCPUs (AMD EPYC), summing to 2.0 min.", "BoltzTraP2, band interpolation and Boltzmann transport (7 atoms, 12 bands, 600 irreducible k-points): 13 s on 4 vCPUs (Intel Xeon).", "BoltzTraP2, band interpolation and search for valleys (7 atoms, 12 bands, 600 irreducible k-points): 9 s on 4 vCPUs (Intel Xeon).", "Together these used 43 vCPU-minutes."]}}